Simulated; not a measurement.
{"formula": "W2SeS3", "space_group": "P-6m2", "property": "point defect", "of": {"defect": "Se vacancy"}, "method": {"name": "HSE06 supercell at one k-point, with the atoms held where r²SCAN+rVV10 left them after a search in PBEsol, and corrected for its size", "program": "VASP 6.6.1, with our DFT code for the band gap and the permittivities, and pydefect 0.10.1 for the correction", "known_error": "Seven anion vacancies' levels were 0.5 eV from measured ones on average."}, "notes": ["The remaining notes are on the crystal's structure and ground state.", "With spin–orbit coupling a gap in r²SCAN+rVV10 is usually too narrow, so it needn't be nearer the real one than the gap without."], "caution": "Some of these results are doubtful; see the notes after them.", "values": {"stable_charges": null, "transition_levels": null}, "structure": {"cell": {"a": 3.2, "c": 25.322}, "sites": [["W", "1a", 0, 0, 0], ["W", "1b", 0, 0, 0.5], ["W", "2h", "1/3", "2/3", 0.2457], ["Se", "2h", "1/3", "2/3", 0.4328], ["S", "2g", 0, 0, 0.1844], ["S", "2g", 0, 0, 0.307], ["S", "2h", "1/3", "2/3", 0.0613]], "relaxed_in": "r²SCAN+rVV10", "starting_structure": "a calculated one from the Alexandria database"}, "ground_state": {"method": "r²SCAN+rVV10", "program": "our DFT code", "energy_above_hull_meV_per_atom": 10, "magnetic_order": "none"}, "notes_on_the_results": {"notes": ["Charges from +2 to −2 were calculated, in a supercell of 108 atoms whose images lie 9.6 Å apart. There, at one mean-value k-point, away from Γ, VASP relaxed nine defect structures with PBEsol, and then, with r²SCAN+rVV10, the best at each charge that the defect held. A relaxation stops, often at its first step in the second functional, once it is predicted to gain under 4 meV more in the first or 8 meV in the second, and that gain is counted. One that runs out of steps may have up to 50 meV left. The size correction (after Kumagai and Oba) uses a static permittivity taken as 5.7 to 13.7 by axis. In our DFT code's perturbation theory with r²SCAN a polar vibration is too near zero in frequency to fix the permittivity, and that vibration is taken as real and very soft.", "VASP then ran HSE06 on two of the defect's structures and on the perfect cell, with the atoms held. Those are the states that were stable in r²SCAN or might become so, and the hybrid hasn't tested any other charge. The valence-band top is the perfect cell's highest level, moved by r²SCAN's step from its k-point to the true top, and the gap of 1.4 eV is HSE06's by our DFT code. These values leave out spin–orbit coupling, which narrows the ground state's gap by 0.18 eV.", "Its levels in HSE06 aren't settled, since not every run finished soundly.", "Counting from the valence-band top, the study from r²SCAN+rVV10's energies, in the same gap, has no level in the gap.", "These further numbers aren't settled. HSE06 has only a state at a charge of 0, and so no level.", "The remaining notes are on the crystal's structure and ground state.", "The crystal's relaxation began in space group P3m1 with 12 atoms in the primitive cell, and ended within 0.03 Å of the higher symmetry of space group P-6m2.", "At its size, the gap in r²SCAN+rVV10 is typically 20 to 40% too narrow, by our tests, and can be under half the real one."]}, "run_times": {"this_property": ["Our DFT code, r²SCAN single point, 2 runs (12 atoms): 8 s (49 k-points) and 22 s (288 k-points) on 4 vCPUs (AMD EPYC).", "Our DFT code, r²SCAN single point with band energies, 3 runs (12 atoms): from 9 s (49 k-points, bands at 6 k-points) to 18 s (49 k-points, bands at 53 k-points) on 4 vCPUs (AMD EPYC), summing to 43 s.", "Our DFT code, HSE06 single point with band energies (12 atoms, 162 k-points, bands at 1 k-point): 2.2 min on 16 vCPUs (AMD EPYC).", "Our DFT code, r²SCAN DFPT Γ-point phonons, permittivity and Born charges with their ground state (12 atoms, 200 k-points, further k-points of its own for the field's response): 80 s on 16 vCPUs (AMD EPYC).", "pydefect, finite-size charge corrections, 9 runs: 2 to 4 s each on 4 vCPUs (AMD EPYC), summing to 29 s.", "Its runs, timed or not, include those on the perfect crystal, and the semilocal search for the defect's structures."]}}